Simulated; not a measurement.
{"series": "The cleavage of L1₀ TiAl", "what_changes": "the plane", "about": "These values are gathered from the members' own records, and the series may have further members that aren't given here. A pair of members is compared in the methods that have both. The methods disagree on it if two put it in opposite orders, each by more than any stated margin, and it's otherwise too close to tell if one is within that margin. Signs are counted likewise. A percentage is null where the mean size is within the margin. Agreement between methods doesn't show that they're right.", "quantities": [{"quantity": "the lowest relaxed work of separation, in J/m²", "methods_and_checks": ["The work of separation is the energy to part the crystal at a cut, per unit area, and so is the sum of the two new faces' energies. The rigid one moves the two sides apart with no atom relaxed, and the traction is its slope with the opening. r²SCAN relaxed a member in VASP 6.6.1 (a patched build), and any other functional is a single point on its structures, strained to its own lattice but for HSE06 and r²SCAN+rVV10. The main method missed its check against published measurements, most of them taken from abstracts or at second hand: Griffith's toughness was off by 64% (1.3 MPa√m) at the median of 12 measured planes of metallic crystals, and too low in 9, as plastic flow adds to the real one, and the order was right in 60% of the pairs whose measurements differ by over 30%. The plane of lowest toughness was one that is seen to cleave most readily in 36 of 47 crystals."], "members": [{"member": "(0 0 1)", "note": "From either of two starts, a single point for PBEsol's value kept under half the moments of the state that it repeats, so it may be another magnetic state's. From either of two starts, a single point for RPBE's value kept under half the moments of the state that it repeats, so it may be another magnetic state's. r²SCAN gave the host's atoms at the faces moments of up to 0.87 μB, though the crystal isn't a magnet. It tends to overstate metals' magnetism.", "r2SCAN": 4.5, "PBEsol": 4.61, "RPBE": 3.98, "r2SCAN+rVV10": 4.85}, {"member": "(1 1 0)", "note": "From either of two starts, a single point for PBEsol's value kept under half the moments of the state that it repeats, so it may be another magnetic state's. From either of two starts, a single point for RPBE's value kept under half the moments of the state that it repeats, so it may be another magnetic state's. r²SCAN gave the host's atoms at the faces moments of up to 1.18 μB, though the crystal isn't a magnet. It tends to overstate metals' magnetism.", "r2SCAN": 4.13, "PBEsol": 4.4, "RPBE": 3.73, "r2SCAN+rVV10": 4.5}, {"member": "(1 1 1)", "note": "From either of two starts, a single point for PBEsol's value kept under half the moments of the state that it repeats, so it may be another magnetic state's. From either of two starts, a single point for RPBE's value kept under half the moments of the state that it repeats, so it may be another magnetic state's. r²SCAN gave the host's atoms at the faces moments of up to 0.98 μB, though the crystal isn't a magnet. It tends to overstate metals' magnetism.", "r2SCAN": 3.4, "PBEsol": 3.8, "RPBE": 3.1, "r2SCAN+rVV10": 3.77}, {"member": "(1 0 0)", "note": "From either of two starts, a single point for PBEsol's value kept under half the moments of the state that it repeats, so it may be another magnetic state's. From either of two starts, a single point for RPBE's value kept under half the moments of the state that it repeats, so it may be another magnetic state's. r²SCAN gave the host's atoms at the faces moments of up to 0.75 μB, though the crystal isn't a magnet. It tends to overstate metals' magnetism.", "r2SCAN": 3.42, "PBEsol": 3.68, "RPBE": 3.03, "r2SCAN+rVV10": 3.78}, {"member": "(1 0 1)", "note": "From either of two starts, a single point for PBEsol's value kept under half the moments of the state that it repeats, so it may be another magnetic state's. From either of two starts, a single point for RPBE's value kept under half the moments of the state that it repeats, so it may be another magnetic state's. r²SCAN gave the host's atoms at the faces moments of up to 1.1 μB, though the crystal isn't a magnet. It tends to overstate metals' magnetism.", "r2SCAN": 4.21, "PBEsol": 4.53, "RPBE": 3.77, "r2SCAN+rVV10": 4.58}], "agreement": {"margin": 0.03, "all methods": {"on_each_member's_sign": {"agree": 5, "disagree": 0}, "on_each_pair's_order": {"agree": 9, "disagree": 0, "too_close_to_tell": 1}}, "PBEsol against r2SCAN": {"on_each_member's_sign": {"agree": 5, "disagree": 0}, "on_each_pair's_order": {"agree": 9, "disagree": 0, "too_close_to_tell": 1}, "mean_difference": 0.272, "mean_absolute_difference_as_percent_of_the_mean_size": 6.9, "mean_absolute_difference_in_changes_between_members_as_percent_of_their_mean_size": 21.4}, "RPBE against r2SCAN": {"on_each_member's_sign": {"agree": 5, "disagree": 0}, "on_each_pair's_order": {"agree": 9, "disagree": 0, "too_close_to_tell": 1}, "mean_difference": -0.41, "mean_absolute_difference_as_percent_of_the_mean_size": 10.4, "mean_absolute_difference_in_changes_between_members_as_percent_of_their_mean_size": 16.4}, "r2SCAN+rVV10 against r2SCAN": {"on_each_member's_sign": {"agree": 5, "disagree": 0}, "on_each_pair's_order": {"agree": 9, "disagree": 0, "too_close_to_tell": 1}, "mean_difference": 0.364, "mean_absolute_difference_as_percent_of_the_mean_size": 9.3, "mean_absolute_difference_in_changes_between_members_as_percent_of_their_mean_size": 1.7}}}, {"quantity": "the rigid work of separation, in J/m²", "methods_and_checks": ["The work of separation is the energy to part the crystal at a cut, per unit area, and so is the sum of the two new faces' energies. The rigid one moves the two sides apart with no atom relaxed, and the traction is its slope with the opening. r²SCAN relaxed a member in VASP 6.6.1 (a patched build), and any other functional is a single point on its structures, strained to its own lattice but for HSE06 and r²SCAN+rVV10. The main method missed its check against published measurements, most of them taken from abstracts or at second hand: Griffith's toughness was off by 64% (1.3 MPa√m) at the median of 12 measured planes of metallic crystals, and too low in 9, as plastic flow adds to the real one, and the order was right in 60% of the pairs whose measurements differ by over 30%. The plane of lowest toughness was one that is seen to cleave most readily in 36 of 47 crystals."], "members": [{"member": "(0 0 1)", "note": "From either of two starts, a single point for PBEsol's value kept under half the moments of the state that it repeats, so it may be another magnetic state's. From either of two starts, a single point for RPBE's value kept under half the moments of the state that it repeats, so it may be another magnetic state's. r²SCAN gave the host's atoms at the faces moments of up to 0.87 μB, though the crystal isn't a magnet. It tends to overstate metals' magnetism.", "r2SCAN": 4.6, "PBEsol": 4.7, "RPBE": 4.07, "r2SCAN+rVV10": 4.95}, {"member": "(1 1 0)", "note": "From either of two starts, a single point for PBEsol's value kept under half the moments of the state that it repeats, so it may be another magnetic state's. From either of two starts, a single point for RPBE's value kept under half the moments of the state that it repeats, so it may be another magnetic state's. r²SCAN gave the host's atoms at the faces moments of up to 1.18 μB, though the crystal isn't a magnet. It tends to overstate metals' magnetism.", "r2SCAN": 4.22, "PBEsol": 4.49, "RPBE": 3.82, "r2SCAN+rVV10": 4.59}, {"member": "(1 1 1)", "note": "From either of two starts, a single point for PBEsol's value kept under half the moments of the state that it repeats, so it may be another magnetic state's. From either of two starts, a single point for RPBE's value kept under half the moments of the state that it repeats, so it may be another magnetic state's. r²SCAN gave the host's atoms at the faces moments of up to 0.98 μB, though the crystal isn't a magnet. It tends to overstate metals' magnetism.", "r2SCAN": 3.52, "PBEsol": 3.86, "RPBE": 3.19, "r2SCAN+rVV10": 3.89}, {"member": "(1 0 0)", "note": "From either of two starts, a single point for PBEsol's value kept under half the moments of the state that it repeats, so it may be another magnetic state's. From either of two starts, a single point for RPBE's value kept under half the moments of the state that it repeats, so it may be another magnetic state's. r²SCAN gave the host's atoms at the faces moments of up to 0.75 μB, though the crystal isn't a magnet. It tends to overstate metals' magnetism.", "r2SCAN": 3.44, "PBEsol": 3.7, "RPBE": 3.05, "r2SCAN+rVV10": 3.81}, {"member": "(1 0 1)", "note": "From either of two starts, a single point for PBEsol's value kept under half the moments of the state that it repeats, so it may be another magnetic state's. From either of two starts, a single point for RPBE's value kept under half the moments of the state that it repeats, so it may be another magnetic state's. r²SCAN gave the host's atoms at the faces moments of up to 1.1 μB, though the crystal isn't a magnet. It tends to overstate metals' magnetism.", "r2SCAN": 4.29, "PBEsol": 4.6, "RPBE": 3.84, "r2SCAN+rVV10": 4.66}], "agreement": {"margin": 0.03, "all methods": {"on_each_member's_sign": {"agree": 5, "disagree": 0}, "on_each_pair's_order": {"agree": 9, "disagree": 0, "too_close_to_tell": 1}}, "PBEsol against r2SCAN": {"on_each_member's_sign": {"agree": 5, "disagree": 0}, "on_each_pair's_order": {"agree": 10, "disagree": 0}, "mean_difference": 0.256, "mean_absolute_difference_as_percent_of_the_mean_size": 6.4, "mean_absolute_difference_in_changes_between_members_as_percent_of_their_mean_size": 17.2}, "RPBE against r2SCAN": {"on_each_member's_sign": {"agree": 5, "disagree": 0}, "on_each_pair's_order": {"agree": 9, "disagree": 0, "too_close_to_tell": 1}, "mean_difference": -0.42, "mean_absolute_difference_as_percent_of_the_mean_size": 10.5, "mean_absolute_difference_in_changes_between_members_as_percent_of_their_mean_size": 14.9}, "r2SCAN+rVV10 against r2SCAN": {"on_each_member's_sign": {"agree": 5, "disagree": 0}, "on_each_pair's_order": {"agree": 10, "disagree": 0}, "mean_difference": 0.366, "mean_absolute_difference_as_percent_of_the_mean_size": 9.1, "mean_absolute_difference_in_changes_between_members_as_percent_of_their_mean_size": 1.3}}}, {"quantity": "the peak of the rigid traction, in GPa", "methods_and_checks": ["The work of separation is the energy to part the crystal at a cut, per unit area, and so is the sum of the two new faces' energies. The rigid one moves the two sides apart with no atom relaxed, and the traction is its slope with the opening. r²SCAN relaxed a member in VASP 6.6.1 (a patched build), and any other functional is a single point on its structures, strained to its own lattice but for HSE06 and r²SCAN+rVV10. The main method missed its check against published measurements, most of them taken from abstracts or at second hand: Griffith's toughness was off by 64% (1.3 MPa√m) at the median of 12 measured planes of metallic crystals, and too low in 9, as plastic flow adds to the real one, and the order was right in 60% of the pairs whose measurements differ by over 30%. The plane of lowest toughness was one that is seen to cleave most readily in 36 of 47 crystals."], "members": [{"member": "(0 0 1)", "note": "From either of two starts, a single point for PBEsol's value kept under half the moments of the state that it repeats, so it may be another magnetic state's. From either of two starts, a single point for RPBE's value kept under half the moments of the state that it repeats, so it may be another magnetic state's. r²SCAN gave the host's atoms at the faces moments of up to 0.87 μB, though the crystal isn't a magnet. It tends to overstate metals' magnetism.", "r2SCAN": 25.1, "PBEsol": 23.7, "RPBE": 21.2, "r2SCAN+rVV10": 25.7}, {"member": "(1 1 0)", "note": "From either of two starts, a single point for PBEsol's value kept under half the moments of the state that it repeats, so it may be another magnetic state's. From either of two starts, a single point for RPBE's value kept under half the moments of the state that it repeats, so it may be another magnetic state's. r²SCAN gave the host's atoms at the faces moments of up to 1.18 μB, though the crystal isn't a magnet. It tends to overstate metals' magnetism.", "r2SCAN": 23.7, "PBEsol": 23.3, "RPBE": 20.6, "r2SCAN+rVV10": 24.4}, {"member": "(1 1 1)", "note": "From either of two starts, a single point for PBEsol's value kept under half the moments of the state that it repeats, so it may be another magnetic state's. From either of two starts, a single point for RPBE's value kept under half the moments of the state that it repeats, so it may be another magnetic state's. r²SCAN gave the host's atoms at the faces moments of up to 0.98 μB, though the crystal isn't a magnet. It tends to overstate metals' magnetism.", "r2SCAN": 23.7, "PBEsol": 24.2, "RPBE": 21.3, "r2SCAN+rVV10": 24.5}, {"member": "(1 0 0)", "note": "From either of two starts, a single point for PBEsol's value kept under half the moments of the state that it repeats, so it may be another magnetic state's. From either of two starts, a single point for RPBE's value kept under half the moments of the state that it repeats, so it may be another magnetic state's. r²SCAN gave the host's atoms at the faces moments of up to 0.75 μB, though the crystal isn't a magnet. It tends to overstate metals' magnetism.", "r2SCAN": 22.5, "PBEsol": 22.3, "RPBE": 19.8, "r2SCAN+rVV10": 23.2}, {"member": "(1 0 1)", "note": "From either of two starts, a single point for PBEsol's value kept under half the moments of the state that it repeats, so it may be another magnetic state's. From either of two starts, a single point for RPBE's value kept under half the moments of the state that it repeats, so it may be another magnetic state's. r²SCAN gave the host's atoms at the faces moments of up to 1.1 μB, though the crystal isn't a magnet. It tends to overstate metals' magnetism.", "r2SCAN": 24.9, "PBEsol": 25.9, "RPBE": 22.5, "r2SCAN+rVV10": 25.6}], "agreement": {"margin": 0.3, "all methods": {"on_each_member's_sign": {"agree": 5, "disagree": 0}, "on_each_pair's_order": {"agree": 7, "disagree": 1, "too_close_to_tell": 2}}, "PBEsol against r2SCAN": {"on_each_member's_sign": {"agree": 5, "disagree": 0}, "on_each_pair's_order": {"agree": 7, "disagree": 1, "too_close_to_tell": 2}, "mean_difference": -0.1, "mean_absolute_difference_as_percent_of_the_mean_size": 2.9, "mean_absolute_difference_in_changes_between_members_as_percent_of_their_mean_size": 89.1}, "RPBE against r2SCAN": {"on_each_member's_sign": {"agree": 5, "disagree": 0}, "on_each_pair's_order": {"agree": 7, "disagree": 0, "too_close_to_tell": 3}, "mean_difference": -2.9, "mean_absolute_difference_as_percent_of_the_mean_size": 12.1, "mean_absolute_difference_in_changes_between_members_as_percent_of_their_mean_size": 57.8}, "r2SCAN+rVV10 against r2SCAN": {"on_each_member's_sign": {"agree": 5, "disagree": 0}, "on_each_pair's_order": {"agree": 8, "disagree": 0, "too_close_to_tell": 2}, "mean_difference": 0.7, "mean_absolute_difference_as_percent_of_the_mean_size": 2.9, "mean_absolute_difference_in_changes_between_members_as_percent_of_their_mean_size": 6.3}}}, {"quantity": "Griffith's toughness at its least, in MPa√m", "methods_and_checks": ["The work of separation is the energy to part the crystal at a cut, per unit area, and so is the sum of the two new faces' energies. The rigid one moves the two sides apart with no atom relaxed, and the traction is its slope with the opening. r²SCAN relaxed a member in VASP 6.6.1 (a patched build), and any other functional is a single point on its structures, strained to its own lattice but for HSE06 and r²SCAN+rVV10. The main method missed its check against published measurements, most of them taken from abstracts or at second hand: Griffith's toughness was off by 64% (1.3 MPa√m) at the median of 12 measured planes of metallic crystals, and too low in 9, as plastic flow adds to the real one, and the order was right in 60% of the pairs whose measurements differ by over 30%. The plane of lowest toughness was one that is seen to cleave most readily in 36 of 47 crystals."], "members": [{"member": "(0 0 1)", "note": "From either of two starts, a single point for PBEsol's value kept under half the moments of the state that it repeats, so it may be another magnetic state's. From either of two starts, a single point for RPBE's value kept under half the moments of the state that it repeats, so it may be another magnetic state's. r²SCAN gave the host's atoms at the faces moments of up to 0.87 μB, though the crystal isn't a magnet. It tends to overstate metals' magnetism.", "r2SCAN": 0.93}, {"member": "(1 1 0)", "note": "From either of two starts, a single point for PBEsol's value kept under half the moments of the state that it repeats, so it may be another magnetic state's. From either of two starts, a single point for RPBE's value kept under half the moments of the state that it repeats, so it may be another magnetic state's. r²SCAN gave the host's atoms at the faces moments of up to 1.18 μB, though the crystal isn't a magnet. It tends to overstate metals' magnetism.", "r2SCAN": 0.84}, {"member": "(1 1 1)", "note": "From either of two starts, a single point for PBEsol's value kept under half the moments of the state that it repeats, so it may be another magnetic state's. From either of two starts, a single point for RPBE's value kept under half the moments of the state that it repeats, so it may be another magnetic state's. r²SCAN gave the host's atoms at the faces moments of up to 0.98 μB, though the crystal isn't a magnet. It tends to overstate metals' magnetism.", "r2SCAN": 0.84}, {"member": "(1 0 0)", "note": "From either of two starts, a single point for PBEsol's value kept under half the moments of the state that it repeats, so it may be another magnetic state's. From either of two starts, a single point for RPBE's value kept under half the moments of the state that it repeats, so it may be another magnetic state's. r²SCAN gave the host's atoms at the faces moments of up to 0.75 μB, though the crystal isn't a magnet. It tends to overstate metals' magnetism.", "r2SCAN": 0.76}, {"member": "(1 0 1)", "note": "From either of two starts, a single point for PBEsol's value kept under half the moments of the state that it repeats, so it may be another magnetic state's. From either of two starts, a single point for RPBE's value kept under half the moments of the state that it repeats, so it may be another magnetic state's. r²SCAN gave the host's atoms at the faces moments of up to 1.1 μB, though the crystal isn't a magnet. It tends to overstate metals' magnetism.", "r2SCAN": 0.91}]}]}